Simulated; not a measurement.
{"formula": "Zr4CO", "space_group": "P2/m", "property": "magnetic moments under pressure", "method": {"name": "r²SCAN, from cells of slightly less and more volume with the shape and atoms relaxed, at 0 K", "program": "dft", "known_error": "In our tests of r²SCAN on three strongly magnetic metals, the net moment's fall with pressure was within 12% of the measured one in two of them, but three times too small in YFe₂, and in 29 crystals whose d ln m/d ln V was 1 or more, another meta-GGA found no magnetic order in half, and typically differed by a factor of two in the rest."}, "caution": "Some of these results are doubtful; see the notes after them.", "structure": {"cell": {"a": 5.304, "b": 3.318, "c": 5.691, "beta": 90.81}, "sites": [["Zr", "2m", 0.2469, 0, 0.6775], ["Zr", "2n", 0.2464, 0.5, 0.167], ["C", "1a", 0, 0, 0], ["O", "1f", 0, 0.5, 0.5]], "relaxed_in": "r²SCAN", "starting_structure": "a calculated one from the Alexandria database"}, "values": {"log_moment_slope_with_log_volume": -1.53, "hydrostatic_bulk_modulus_GPa": 149}, "ground_state": {"method": "r²SCAN", "program": "dft", "energy_above_hull_meV_per_atom": 68, "magnetic_order": "ferromagnetic", "kind_of_order_is_decided_in_this_method": false}, "notes_on_the_results": {"notes": ["With 2% less and more volume (steps of 0.02 in ln V), and the shape and atoms relaxed, in the same magnetic order, the pressure changes by +3.09 and −2.86 GPa, which is a bulk modulus of 149 GPa. Each 1% of volume changes a by 0.32%, b by 0.33% and c by 0.35%, and the angles too.", "The integral of the spin density's size, which is 0.13 μB per atom, changes by +2.75% when squeezed and by −3.39% when stretched, so d ln m/d ln V is −1.53. The net moment changes by +0.021 and −0.026 μB per formula unit.", "Its elastic constants didn't settle whether the structure is mechanically stable, and these results are for it with its symmetry kept.", "The remaining notes are on the crystal's structure and ground state.", "The magnetic order is undecided, since the lowest states are too close to rank with confidence. DFT often gives a metal weak moments that the real one lacks, so this one's may not be real."]}, "run_times": {"this_property": ["r²SCAN relaxation in a fixed cell, 9 runs (6 atoms, 900 k-points, spin-polarised): from 16 s (1 step) to 44 s (4 steps) on 16 vCPUs (AMD EPYC), summing to 4.5 min."]}}